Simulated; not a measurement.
{"formula": "Ni2MnGa", "space_group": "Fm-3m", "property": "relaxed structure and ground state", "method": {"name": "BEEF-vdW", "program": "VASP 6.6.1", "in_general": "The crystal is relaxed with density functional theory in VASP, a plane-wave PAW code, using BEEF-vdW, a nonlocal van der Waals functional that was trained on molecules, solids and surfaces, with spin. DFT starts from a learned potential's guess (PET-MAD or PET-OMat) where that lies near the starting structure, and from the starting structure too where the guess goes far. A few collinear magnetic orders are tried wherever a moment survives, and the relaxation keeps the starting symmetry unless such an order lowers it. All this is at 0 K, for perfectly ordered crystals, without zero-point energy, spin–orbit coupling or a Hubbard U. VASP gives the energies, forces and stresses, and our own optimiser moves the atoms and the cell, with the stress corrected for the finite cutoff."}, "structure": {"cell": {"a": 5.85}, "sites": [["Ni", "8c", 0.25, 0.25, 0.25], ["Mn", "4a", 0, 0, 0], ["Ga", "4b", 0.5, 0.5, 0.5]], "relaxed_in": "BEEF-vdW", "starting_structure": "a calculated one from the Materials Project", "before_relaxation": {"space_group": "Fm-3m", "cell": {"a": 5.768}, "sites": [["Ni", "8c", 0.25, 0.25, 0.25], ["Mn", "4a", 0, 0, 0], ["Ga", "4b", 0.5, 0.5, 0.5]]}}, "values": {"volume_Å3_per_atom": 12.51, "density_g_per_cm3": 8.03, "formation_energy_eV_per_atom": -0.307, "band_gap_eV": 0.0, "magnetic_order": "ferromagnetic", "net_spin_moment_μB_per_formula_unit": 4.29, "largest_atomic_spin_moment_μB": 3.47}, "notes_on_the_results": {"notes": ["Relaxed Ni₂MnGa: space group Fm-3m, 4 atoms in the primitive cell, 12.51 Å³ per atom, 8.03 g/cm³", "Neighbours: Ni has 4 Ga at 2.53 Å, 4 Mn at 2.53 Å and 6 Ni at 2.92 Å. Mn has 8 Ni at 2.53 Å and 6 Ga at 2.92 Å. Ga has 8 Ni at 2.53 Å and 6 Mn at 2.92 Å.", "Formation energy: −0.307 eV per atom, from ferromagnetic fcc Ni (space group Fm-3m), α-Mn (space group I-43m, taken as ferrimagnetic, unlike the real metal) and α-Ga (space group Cmce).", "Magnetism: ferromagnetic, with a net moment of 4.29 μB per formula unit (μ₀M = 0.998 T). The moments within atomic spheres, whose radii are about 0.4 of each atom's shortest bond and so grow with it, are Ni 0.40, Mn 3.47, Ga −0.03 μB.", "This is the lowest state found from six collinear starts. On the structure relaxed from parallel spins, rougher runs with fewer k-points give the states these energies in meV per Mn, by the share of Mn–Mn pairs that are opposed: parallel, 0; 1/4 at 4.14 Å and half at 5.85 Å, +47; 2/3 at 4.14 Å and 1/3 at 5.85 Å, +64; half at 4.14 Å and all at 5.85 Å, +66. With each relaxed and with the full k-points, the best other state of short period lies 67 meV per Mn higher. An order that turns over less often, as with two layers up and two down, or unevenly, as with one spin in four, lies closer to parallel spins, at +47 meV per Mn in the rougher runs, but isn't counted as the best other state. At least one more order whose period is longer than the shortest in its direction lies closer too, and isn't counted either. The list leaves out further states, from +92 up.", "Band gap (BEEF-vdW): none, so it is a metal. The density of states at the Fermi level, averaged over about 0.1 eV, is 0.68 per eV per atom. Its spin polarisation is 36%, in favour of the minority spin."]}, "run_times": {"this_calculation": ["VASP, BEEF-vdW single point, 6 runs (spin-polarised): from 17 s (4 atoms, 5×5×5 k-mesh, light settings) to 4.0 min (8 atoms, 500 k-points) on 16 vCPUs, summing to 9.2 min.", "VASP, BEEF-vdW single point, 2 runs (16 atoms, 128 k-points, spin-polarised, light settings): 2.9 to 4.8 min each on 32 vCPUs (AMD EPYC).", "The learned potential PET-OMat, finite-difference Hessian to precondition DFT's relaxation, 3 runs: from 9 s (8 atoms) to 12 s (4 atoms) on 4 vCPUs (AMD EPYC), summing to 31 s.", "VASP, BEEF-vdW relaxation, 3 runs (spin-polarised, 3 steps): from 85 s (4 atoms, 7×7×7 k-mesh) to 9.6 min (8 atoms, 500 k-points) on 16 vCPUs, summing to 15 min.", "VASP, BEEF-vdW single point with band energies (4 atoms, 13×13×13 k-mesh, bands at 96 k-points, spin-polarised): 2.5 min on 16 vCPUs (Intel Xeon).", "Together these used 11 vCPU-hours."]}}